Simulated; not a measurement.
{"formula": "Li2AgAl", "space_group": "F-43m", "property": "optical response and colour of a metal", "method": {"name": "r²SCAN", "program": "dft", "known_error": "In our tests on 21 metals, its reflectance near 633 nm missed the measured one by 4 percentage points in the median, but by 19 to 28 in copper, TiN and AuAl₂, and in an earlier test by 38 in VN."}, "notes": ["The spectrum is that of independent particles, without local fields or spin–orbit coupling. The free electrons' damping isn't calculated, but taken as 0.1 eV. The transitions between bands are smeared by 0.1 eV, and their lifetimes, which would smooth peaks and dips, are left out.", "A reflectance is a flat surface's at normal incidence, and the colour is that of its mirror reflection in daylight. They and ε are means over polarisations. The film is free-standing and has that mean ε, and the sunlight is AM1.5G. The sphere is far smaller than the wavelength, and a value for a range is a mean over photon energy. The dip is the lowest clear local minimum from 390 to 750 nm, and its place is only rough.", "r²SCAN puts the filled d bands of Ag too high, so any transitions from them begin too low, in a true metal by some tenths of an eV.", "The lowest plasmon is taken as the first energy at which ε₁ rises through zero with an ε₂ under 2, or under 5 if that zero is sharp. The strongest peak of energy loss can lie far higher."], "structure": {"cell": {"a": 6.272}, "sites": [["Li", "4a", 0, 0, 0], ["Li", "4c", 0.25, 0.25, 0.25], ["Ag", "4b", 0.5, 0.5, 0.5], ["Al", "4d", 0.75, 0.75, 0.75]], "relaxed_in": "r²SCAN", "starting_structure": "a measured one from the Crystallography Open Database"}, "values": {"unscreened_plasma_energy_of_free_electrons_eV": 7.79, "lowest_plasmon_eV": 2.99, "interband_onset_eV": null, "width_of_clear_window_above_plasmon_eV": 0.0, "reflectance_percent": {"450 nm": 67, "550 nm": 90, "633 nm": 92, "650 nm": 93}, "permittivity_at_633_nm": {"ε1": -14, "ε2": 2.2}, "dip_in_reflectance": {"wavelength_nm": 400, "reflectance_percent": 8}, "interband_ε2": {"0.5 eV": 33, "0.75 eV": 24, "1 eV": 9.0, "1.25 eV": 4.5, "1.5 eV": 2.7, "2 eV": 1.3, "3 eV": 1.2, "5 eV": 4.4}, "plasmonic_quality_−ε1/ε2_at_633_nm": 6.3, "colour_CIELAB": {"L*": 96, "a*": -6, "b*": 19, "C*": 20}, "sunlight_absorbed_by_an_opaque_piece_percent": 15, "daylight_through_a_10_nm_film_percent": 66, "absorption_of_a_small_sphere_in_water_um2_per_um3": {"400 to 700 nm": 55, "700 to 1350 nm": 1.0}, "mean_interband_ε2_from_800_to_2500_nm": 13}, "ground_state": {"method": "r²SCAN", "program": "dft", "energy_above_hull_meV_per_atom": 0, "magnetic_order": "none"}, "notes_on_the_results": {"notes": ["With the transitions between bands, the lowest plasmon lies at 2.99 eV, where the mean ε₁ rises through zero and ε₂, with the free electrons' part, is 1.4.", "Up to 8 eV, the mean ε₂ of the transitions between bands has a local peak of 12 at 4.1 eV. It is already over 1 at 0.3 eV, the lowest energy that is looked at, so no onset is given. But it falls under 1 higher up. Counting only energies below 5 eV, it stays there longest from 2.23 eV, and that stretch ends at 2.86 eV. It is over 1 at the plasmon, so no clear window, in which it would stay under 1, opens there.", "Between 0.5 and 5 eV, a small sphere of it in water absorbs with its most prominent peak at 2.66 eV, where its cross-section for each volume is 235 μm² per μm³ and ε is −3.5 + 1.2i. The sphere's plasmon needs ε₁ near −3.5 and a small ε₂."]}, "run_times": {"this_property": ["r²SCAN single point with independent-particle optics (4 atoms, 1,024 k-points, 20 empty bands): 11 s on 4 vCPUs (AMD EPYC)."]}}